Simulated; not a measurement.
{"formula": "Tl3HSe2O8", "space_group": "C2/m", "property": "Bader charges", "method": {"name": "r²SCAN, with Bader's analysis of the density", "program": "our DFT code", "known_error": "In our tests on over 100 crystals, our DFT code's and VASP's mean charges of an element differed by 0.01 e in the median, and by about 0.3 e at most, in perchlorates, where our DFT code's match a calculation with all the electrons."}, "notes": ["A Bader charge is not an oxidation state: in a salt it's usually smaller, and in an alloy it also counts how the atoms share the space.", "Our own script averages the atoms' charges, and gives any maximum of the density on a bond between two like atoms of a non-metal or metalloid to those atoms.", "The values leave out spin–orbit coupling.", "The remaining notes are on the crystal's structure and ground state.", "The gap in r²SCAN is typically 20 to 30% too narrow, by our tests.", "With spin–orbit coupling a gap in r²SCAN is usually too narrow, so it needn't be nearer the real one than the gap without."], "structure": {"cell": {"a": 10.37, "b": 6.005, "c": 8.202, "beta": 112.78}, "sites": [["Tl", "2a", 0, 0, 0], ["Tl", "4i", 0.1947, 0, 0.6011], ["H", "2b", 0, 0.5, 0], ["Se", "4i", 0.4244, 0, 0.2357], ["O", "4i", 0.2768, 0, 0.2635], ["O", "4i", 0.3877, 0, 0.0144], ["O", "8j", 0.0164, 0.2733, 0.3136]], "relaxed_in": "r²SCAN", "starting_structure": "a calculated one, made by putting other elements into a structure from the Materials Project or the Crystallography Open Database and relaxing it with the learned potential PET-OMat"}, "values": {"mean_charges_e": {"Tl": 0.86, "H": 0.64, "Se": 2.91, "O": -1.13}, "mean_basin_volumes_Å3": {"Tl": 28.6, "H": 1.1, "Se": 8.5, "O": 16.4}}, "ground_state": {"method": "r²SCAN", "program": "our DFT code", "energy_above_hull_meV_per_atom": 9, "magnetic_order": "none"}, "run_times": {"this_property": ["Our DFT code, r²SCAN single point with Bader charges (14 atoms, 192 k-points): 8 s on 16 vCPUs (Intel Xeon)."]}}